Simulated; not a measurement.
{"formula": "Si", "space_group": "Fd-3m", "property": "a dopant's or impurity's charge states, levels and formation energy", "of": {"defect": "B on Si's site"}, "series": ["Guests on Si's site in Si (Fd-3m)", "B on Si's site in different crystals"], "results": {"r²SCAN": {"method": {"name": "r²SCAN supercell at one k-point, searched from several starting structures in PBEsol, corrected for its size, and set against HSE06's band edges, with the energies of the states that are stable or nearly so from a larger supercell of 128 atoms at four k-points", "program": "VASP 6.6.1 for the supercells and the alignment of the band edges, and our DFT code for the host's permittivities, gap in HSE06 and competing phases, with our own scripts for the search, the relaxations and the size correction", "known_error": "As it's run here, 23 levels of single acceptors were 0.20 eV from measured ones on average, or 48% of their mean depth, and mostly too deep. It gave no value for 1 more, which may be the harder ones. The tests of the method as it's run here weren't blind: the calculation, and our rules for which values count, were refined after results on those cases had been seen, though nothing was fitted to them. With earlier builds and no larger supercell, a blind test missed our pass mark on 15 acceptors, whose depths were 0.20 eV from measured ones on average (75% of the mean depth), and mostly too large. Formation energies were checked only for 8 interstitial 3d metals in Si, and were 0.43 eV (16%) from measured ones on average, and mostly too low.", "formation_energies": "They are VASP's, all lowered by 0.02 eV, which is our DFT code's difference from it on single points at a charge of −1, each with its own elements. That is because VASP's PAW files here are lighter."}, "values": {"host_band_gap_in_HSE06_eV": 1.14, "stable_charges": [0, -1], "transition_levels": [{"charges": "0/-1", "rests_on": "a hydrogen-like model with r²SCAN's band mass", "above_valence_band_eV": 0.05, "below_conduction_band_eV": 1.09, "kind": "shallow acceptor"}], "formation_energy_with_fermi_level_at_valence_band_top_eV": {"0": 1.29, "-1": 1.34}, "formation_energy_with_fermi_level_in_mid_gap_eV": 0.77, "growth_for_these_energies": {"favours_the_defect": "most", "chemical_potentials_from_elements_at_0_K_eV": {"B": -0.06, "Si": 0.0}, "in_equilibrium_with": ["solid SiB₃ from the Materials Project"]}}, "bader_charges": {"method": "Bader's partition of r²SCAN's density in our DFT code, on VASP's structures and spins, in units of e. They are usually much smaller than formal charges.", "doubt": "For this defect, or for many in silicon, our DFT code warned of the partition, or left some electrons in basins without a nucleus. So all these charges may be far off.", "by_the_cell's_charge": {"−1": {"guest": -1.29, "atom_that_it_replaces": 0.0, "nearest_neighbours": [{"element": "Si", "count": 4, "mean_charge": 0.47, "in_the_perfect_crystal": 0.0}]}}}, "second_code": {"method": "Our DFT code repeated the stable states in r²SCAN as single points on VASP's structures and spins, with its own PAW files and its own energies of the elements. It then searched each for a lower electronic state, with the spin free and the atoms held. The structures, the band edges, any change in a larger supercell and any hydrogen-like estimate are taken from the first calculation, so those aren't checked.", "formation_energy_from_the_elements_in_mid_gap": {"VASP_eV": 0.73, "dft_eV": 0.71, "difference_as_percent": -3.0}, "search_by_charge": {"−1": "It found no state more than 0.05 eV lower."}}}, "HSE06": {"method": {"name": "HSE06 supercell at one k-point, with the atoms relaxed from where r²SCAN left them after a search in PBEsol, and corrected for its size, with r²SCAN's changes of energy in a larger supercell of 128 atoms at four k-points", "program": "Our DFT code, after the semilocal runs in VASP 6.6.1, with our own scripts for the search, the relaxations and the size correction", "known_error": "As it's run here, 22 levels of single acceptors were 0.12 eV from measured ones on average, or 29% of their mean depth. It gave no value for 2 more, which may be the harder ones. The tests of the method as it's run here weren't blind: the calculation, and our rules for which values count, were refined after results on those cases had been seen, though nothing was fitted to them."}, "values": {"host_band_gap_eV": 1.14, "stable_charges": [0, -1], "transition_levels": [{"charges": "0/-1", "rests_on": "a hydrogen-like model with r²SCAN's band mass", "above_valence_band_eV": 0.05, "below_conduction_band_eV": 1.09, "kind": "shallow acceptor"}]}, "second_code": {"method": "For a random sample, VASP repeated this study in HSE06 with its own PAW files, from the same structures of r²SCAN's, which it relaxed. It shares the host's gap, the step from the supercell's k-point to the valence-band top, the permittivity and r²SCAN's changes in a larger supercell. It tried only the spins that r²SCAN had, and made no search for a lower state.", "formation_energy_from_the_elements_in_mid_gap": {"dft_eV": 0.76, "VASP_eV": 0.8, "difference_as_percent": 4.5}, "result": "Neither code has a settled deep level."}}, "DD-RSH-CAM": {"method": {"name": "DD-RSH-CAM supercell at one k-point, with the atoms relaxed from where r²SCAN left them after a search in PBEsol, and corrected for its size, with r²SCAN's changes of energy in a larger supercell of 128 atoms at four k-points", "program": "Our DFT code, after the semilocal runs in VASP 6.6.1, with our own scripts for the search, the relaxations and the size correction", "known_error": "As it's run here, 20 levels of single acceptors were 0.53 eV from measured ones on average, or 122% of their mean depth, and mostly too deep. We count that as a miss. It gave no value for 4 more, which may be the harder ones. The tests of the method as it's run here weren't blind: the calculation, and our rules for which values count, were refined after results on those cases had been seen, though nothing was fitted to them."}, "values": {"host_band_gap_eV": 1.09, "stable_charges": [0, -1], "transition_levels": [{"charges": "0/-1", "rests_on": "a hydrogen-like model with r²SCAN's band mass", "above_valence_band_eV": 0.05, "below_conduction_band_eV": 1.04, "kind": "shallow acceptor"}]}, "second_code": {"method": "For a random sample, VASP repeated this study in DD-RSH-CAM with its own PAW files, from the same structures of r²SCAN's, which it relaxed. It shares the host's gap, the step from the supercell's k-point to the valence-band top, the permittivity and r²SCAN's changes in a larger supercell. It tried only the spins that r²SCAN had, and made no search for a lower state.", "result": "Neither code has a settled deep level."}}}, "agreement": "The functionals r²SCAN, HSE06 and DD-RSH-CAM agree that this defect can turn negative (an acceptor level), and that it is stable at a charge of 0 and −1. A level counts here however deep it is, and needn't dope the crystal. The one level that can be compared is (0/−1): r²SCAN, HSE06 and DD-RSH-CAM make it shallow by the same hydrogen-like model, and differ by 1% of the gap. These results aren't independent: the hybrids start from r²SCAN's structures and spins, or from each other's, and try no other charge, and r²SCAN takes HSE06's band edges.", "formation_energy_from_the_elements_in_mid_gap": {"about": "The guest comes from its element at 0 K, and any atom that it replaces returns to its own, so no compound limits their chemical potentials. The Fermi level is in the middle of HSE06's gap, and each method has its own lowest charge there. The elements have r²SCAN's structures and magnetic orders in each method, but for weak moments and moves worth under 0.05 eV, and any change that r²SCAN found in a larger supercell is added in each. Unless it's noted otherwise, the r²SCAN and rev-vdW-DF2 values are VASP's, shifted by our DFT code's difference from it on single points in r²SCAN. The HSE06 value comes from the same code and supercells as its levels, with no dispersion forces. The rev-vdW-DF2 value comes from single points in VASP on r²SCAN's structures and spins, at each charge within 0.5 eV of the lowest in r²SCAN. HSE06's and rev-vdW-DF2's formation energies haven't been checked against measurements.", "r²SCAN": {"program": "VASP, shifted towards our DFT code", "charge": -1, "energy_eV": 0.71}, "HSE06": {"program": "our DFT code", "charge": -1, "energy_eV": 0.76, "by_charge_with_fermi_level_at_valence_band_top_eV": {"−1": 1.33}}, "rev-vdW-DF2": {"program": "VASP, shifted towards our DFT code", "charge": -1, "energy_eV": 0.51}, "agreement": {"on_the_sign": "they agree", "spread_eV": 0.25, "spread_as_percent_of_the_mean_size": 38}}, "explaining_quantities": {"about": "These are for the first supercell, and the charges that came out stable, except those whose energy is only an estimate. Each functional relaxes from the last one's structure, and stops once it's predicted to gain under 8 meV more (16 in r²SCAN, after its first step), so distances may be a few hundredths of an Å off its own minimum, or still the last one's. One k-point can split bonds that should be equal, by as much as 6% for a soft centre in a narrow gap, and so a splitting of that size doesn't show a real distortion. A guest's move off its site may be false too. Orbitals are Kohn–Sham ones at the supercell's one k-point, which misses the band edges, and count from that functional's own valence-band top with no correction for the cell's charge, so they aren't transition levels. The nearest atoms needn't all be bonded.", "host_band_edges_on_r²SCAN's_structure_with_the_mean_potentials_aligned": {"r²SCAN": {"valence_band_top_eV": 0.0, "conduction_band_bottom_eV": 0.79}, "HSE06": {"valence_band_top_eV": -0.26, "conduction_band_bottom_eV": 0.88}}, "host_static_permittivity_in_r²SCAN_principal_values": [11.7, 11.7, 11.7], "r²SCAN": {"moments_and_shares": "within VASP's atomic spheres", "nearest_atoms_of_the_replaced_atom_Å": {"Si": [2.35, 2.35, 2.36, 2.36]}, "by_charge": {"-1": {"no_atom_moved_in_this_functional": true, "nearest_atoms_Å": {"Si": [2.09, 2.09, 2.1, 2.1]}, "guest_off_its_site_Å": 0.03, "largest_move_of_a_host_atom_Å": 0.28, "the_cell's_moment_μB": 0, "highest_filled_orbital": {"eV": -0.07, "percent_on_the_guest": 3}, "lowest_empty_orbital": {"eV": 1.24, "percent_on_the_guest": 1}}}}, "HSE06": {"moments_and_shares": "Hirshfeld's and Voronoi's, in our DFT code", "nearest_atoms_of_the_replaced_atom_Å": {"Si": [2.35, 2.35, 2.36, 2.36]}, "by_charge": {"-1": {"no_atom_moved_in_this_functional": true, "nearest_atoms_Å": {"Si": [2.09, 2.09, 2.1, 2.1]}, "guest_off_its_site_Å": 0.03, "largest_move_of_a_host_atom_Å": 0.28, "the_cell's_moment_μB": 0, "highest_filled_orbital": {"eV": -0.14, "percent_on_the_guest": 2}, "lowest_empty_orbital": {"eV": 1.63, "percent_on_the_guest": 1}}}}, "DD-RSH-CAM": {"moments_and_shares": "Hirshfeld's and Voronoi's, in our DFT code", "nearest_atoms_of_the_replaced_atom_Å": {"Si": [2.35, 2.35, 2.36, 2.36]}, "by_charge": {"-1": {"no_atom_moved_in_this_functional": true, "nearest_atoms_Å": {"Si": [2.09, 2.09, 2.1, 2.1]}, "guest_off_its_site_Å": 0.03, "largest_move_of_a_host_atom_Å": 0.28, "the_cell's_moment_μB": 0, "highest_filled_orbital": {"eV": -0.12, "percent_on_the_guest": 2}, "lowest_empty_orbital": {"eV": 1.56, "percent_on_the_guest": 1}}}}}, "structure": {"host": {"relaxed_in": "r²SCAN", "relaxed_by": "our DFT code", "origin_choice": 2, "cell": {"a": 5.444}, "sites": [["Si", "8a", 0.125, 0.125, 0.125]], "starting_structure": "a measured one from the Crystallography Open Database"}, "defect_in_r²SCAN": {"supercell_vectors_Å": [[8.167, -8.167, 0.0], [8.167, 0.0, 8.167], [0.0, -8.167, 8.167]], "the_16_nearest_atoms_from_the_guest_by_charge_Å": {"-1": [["Si", -1.22, 1.23, 1.18], ["Si", 1.23, -1.22, 1.18], ["Si", -1.19, -1.2, -1.25], ["Si", 1.2, 1.2, -1.24], ["Si", -2.68, 0.03, 2.66], ["Si", 0.03, -2.68, 2.66], ["Si", 2.69, -0.03, 2.66], ["Si", -2.67, -2.67, -0.06], ["Si", -0.02, 2.69, 2.66], ["Si", 2.68, 2.68, -0.05], ["Si", -2.68, 2.69, -0.01], ["Si", 2.69, -2.68, -0.01], ["Si", -2.67, -0.01, -2.71], ["Si", -0.01, -2.68, -2.71], ["Si", 2.68, 0.02, -2.71], ["Si", 0.02, 2.68, -2.71]]}}}, "notes": {"on all the methods": ["Charges from +1 to −1 were calculated, in a supercell of 54 atoms whose images lie 11.5 Å apart. There, at one mean-value k-point, away from Γ, VASP relaxed 13 defect structures with PBEsol, and then, with r²SCAN, the best at each charge that the defect held. A relaxation stops, often at its first step in the second functional, once it is predicted to gain under 4 meV more in the first or 8 meV in the second (16 after its first step), and that gain is counted. One that runs out of steps may have up to 50 meV left. The size correction (after Kumagai and Oba) uses a static permittivity of 11.7. Of the structures in PBEsol, 4 began from random distortions, at a charge of −1. Where PBEsol left other forms near the best there, the lowest few were relaxed in r²SCAN too. That stage found no clearly lower state that is counted.", "At a charge of −1, it has 4 Si at 2.10 Å, where Si had 4 Si at 2.36 Å.", "Only the nearest neighbours are listed, so longer bonds may be left out.", "Every value leaves out spin–orbit coupling, which in r²SCAN narrows the host's gap by 0.02 eV (2%).", "The host was relaxed with its symmetry kept. On a coarser k-mesh that both codes took, VASP's gap with the supercell's PAW files differs from our DFT code's in HSE06 by +0.010 eV (+0.9%), and in DD-RSH-CAM by +0.034 eV (+3.1%).", "DD-RSH-CAM's share of exact exchange comes from the electronic permittivity in r²SCAN, and wasn't made self-consistent. Fitted to the screening in the random-phase approximation on r²SCAN's bands, its inverse range is 1.23 Å⁻¹.", "The search can still miss a lower structure. In 91 settled defects of a random sample, twelve further random starting structures at each charge that they held lowered the least energy at some Fermi level by over 0.1 eV in 11, in r²SCAN's first supercell. The median of those falls was 0.4 eV (17% of the gap), and the largest 1.9 eV. Counting unstable charges too, 27 of 424 states fell by over 0.1 eV. This record's values include no such further random structures.", "To scale any error here, 0.1 eV is 8.8% of this crystal's gap in HSE06. The tests and other runs of ours that the methods' notes cite mostly used earlier builds of the programs."], "on r²SCAN": ["Aligned by the mean electrostatic potential, HSE06's valence-band top lies 0.26 eV below r²SCAN's, and its conduction-band bottom 0.09 eV above r²SCAN's, whose gap is 0.79 eV with the supercell's settings. Unless it is said below, a deep level stays put while those edges move, so its depth changes by that edge's shift.", "With r²SCAN, VASP also relaxed the states that are stable or nearly so in a larger supercell, of 128 atoms whose images lie 15.4 Å apart, and corrected them likewise. That changed their energies by −0.08 eV at −1. In that cell they and the perfect crystal were last relaxed with four k-points in place of one, which by itself changed their energies by up to 0.01 eV. The results include those changes, while the structures are the first cell's. Any other charge takes the change of the nearest one that was repeated. Counting from the valence-band top, the first cell alone gave (0/−1) shallow, about 0.051 eV from the valence-band top by a hydrogen-like model.", "The level (0/−1) is shallow: no deeper state of its hole was found by a search that began in PBEsol, and a hydrogen-like model with a calculated band mass of 0.52 free-electron masses binds it by roughly 0.051 eV.", "The chemical potentials rest on energies at 0 K in r²SCAN, by our DFT code, of the elements, the host and any competing phases, each relaxed within its symmetry and searched for lower magnetic states in small cells. Those phases were picked from lists of known and predicted crystals by earlier calculations and learned potentials' estimates, so one may have been missed. Unmeasured cells that seem to be only the host with a little of the guest weren't counted."], "on HSE06": ["Our DFT code then relaxed the perfect cell and two of the defect's structures in HSE06, on the same lattice. The perfect cell's atoms hardly moved. The valence-band top is the perfect cell's highest level, moved by HSE06's step from its k-point to the true top, and the gap of 1.1 eV is HSE06's by our DFT code.", "At each structure's end our DFT code searched for a lower electronic state, with the net spin free. The atoms were held in that search, so it can miss a state that is lower only once they have moved. For the states that count it found none more than 0.03 eV lower.", "With r²SCAN, VASP also relaxed the states that are stable or nearly so in a larger supercell, of 128 atoms whose images lie 15.4 Å apart, and corrected them likewise. That changed their energies by −0.08 eV at −1. In that cell they and the perfect crystal were last relaxed with four k-points in place of one, which by itself changed their energies by up to 0.01 eV. HSE06 wasn't run in that cell, and its energies at those charges are given the same changes. Any other charge takes the change of the nearest one that was repeated.", "As the Fermi level rises through the gap, the defect's charge goes from 0 to −1. (0/−1) is shallow: no deeper state of its hole was found, and a hydrogen-like model with a calculated band mass of 0.52 free-electron masses binds it by roughly 0.051 eV. No positive state was found to be stable in the gap.", "Counting from the valence-band top, the study from r²SCAN's energies, in the same gap, has (0/−1) shallow, about 0.051 eV from the valence-band top by a hydrogen-like model.", "In HSE06 some of the charge is in a band at a charge of 0, so that state is left out.", "The defect's own relaxation in HSE06 gained 0.00 eV at −1.", "These further numbers aren't settled. A state at a charge of 0 isn't counted, since some of the charge is in a band. If it is counted, then by HSE06's own states, at 0 and −1, (0/−1) lies 0.13 eV above the valence-band top. The energy of so spread a hole depends on the cell. At its one k-point, the perfect crystal's highest filled level lies 0.23 eV below the valence-band top, and the hole gains up to 0.12 eV by exchange with itself.", "A shallow level's depth isn't the hybrid's own, since the model takes the mass and permittivity that the study in r²SCAN used."], "on DD-RSH-CAM": ["Our DFT code then relaxed the perfect cell and two of the defect's structures in DD-RSH-CAM, on the same lattice. The perfect cell's atoms hardly moved. The valence-band top is the perfect cell's highest level, moved by DD-RSH-CAM's step from its k-point to the true top, and the gap of 1.1 eV is DD-RSH-CAM's by our DFT code. DD-RSH-CAM's share of exact exchange falls from 100% at short range to 8% at long range, which is the inverse of the crystal's electronic permittivity, and is half way between at 0.4 Å.", "At each structure's end our DFT code searched for a lower electronic state, with the net spin free. The atoms were held in that search, so it can miss a state that is lower only once they have moved. For the states that count it found none more than 0.03 eV lower.", "With r²SCAN, VASP also relaxed the states that are stable or nearly so in a larger supercell, of 128 atoms whose images lie 15.4 Å apart, and corrected them likewise. That changed their energies by −0.08 eV at −1. In that cell they and the perfect crystal were last relaxed with four k-points in place of one, which by itself changed their energies by up to 0.01 eV. DD-RSH-CAM wasn't run in that cell, and its energies at those charges are given the same changes. Any other charge takes the change of the nearest one that was repeated.", "As the Fermi level rises through the gap, the defect's charge goes from 0 to −1. (0/−1) is shallow: no deeper state of its hole was found, and a hydrogen-like model with a calculated band mass of 0.52 free-electron masses binds it by roughly 0.051 eV. No positive state was found to be stable in the gap.", "Counting from the valence-band top, the study from r²SCAN's energies, in HSE06's gap of 1.1 eV, has (0/−1) shallow, about 0.051 eV from the valence-band top by a hydrogen-like model.", "In DD-RSH-CAM some of the charge is in a band at a charge of 0, so that state is left out.", "The defect's own relaxation in DD-RSH-CAM gained 0.00 eV at −1.", "These further numbers aren't settled. A state at a charge of 0 isn't counted, since some of the charge is in a band. If it is counted, then by DD-RSH-CAM's own states, at 0 and −1, (0/−1) lies 0.19 eV above the valence-band top. The energy of so spread a hole depends on the cell. At its one k-point, the perfect crystal's highest filled level lies 0.21 eV below the valence-band top, and the hole gains up to 0.16 eV by exchange with itself.", "A shallow level's depth isn't the hybrid's own, since the model takes the mass and permittivity that the study in r²SCAN used."]}, "run_times": ["HSE06 single point, with a search for lower states, in our DFT code (54 atoms): 60 s on 8 vCPUs (AMD EPYC).", "HSE06 relaxation, with a search for lower states, in our DFT code (54 atoms): 27 s on 8 vCPUs (AMD EPYC).", "HSE06 band edges of the host in our DFT code (2 atoms): 4 s on 16 vCPUs (AMD EPYC).", "HSE06 relaxation, with a search for lower states, in our DFT code, 2 runs (54 atoms): 14 to 16 s each on one H200.", "DD-RSH-CAM single point, with a search for lower states, in our DFT code (54 atoms): 63 s on 8 vCPUs (AMD EPYC).", "DD-RSH-CAM relaxation, with a search for lower states, in our DFT code (54 atoms): 32 s on 8 vCPUs (AMD EPYC).", "DD-RSH-CAM band edges of the host in our DFT code (2 atoms): 5 s on 16 vCPUs (AMD EPYC).", "DD-RSH-CAM relaxation, with a search for lower states, in our DFT code, 2 runs (54 atoms): 13 to 19 s each on one H200.", "HSE06 single point of a reference in our DFT code, 2 runs (2 to 12 atoms): 7 to 18 s each on 8 vCPUs (AMD EPYC).", "r²SCAN single point, with a search for lower states, in our DFT code, 2 runs (54 atoms): 19 to 32 s each on 8 vCPUs (AMD EPYC).", "r²SCAN single point of a reference in our DFT code, 2 runs (2 to 12 atoms): 3 s each on 8 vCPUs (AMD EPYC)."]}